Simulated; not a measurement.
{"formula": "SrPu(PO4)2", "space_group": "C2/m", "property": "refractive index and optical absorption", "method": {"name": "r²SCAN by independent particles, moved to HSE06's gap, without excitons, local fields, phonons or spin–orbit coupling", "program": "dft", "known_error": "We have no test on magnets, and in our tests on 54 other crystals with direct gaps over 1.2 eV, it missed the refractive index measured below the gap by 3% on average."}, "notes": ["Spin–orbit coupling, which is left out, splits a partly filled f shell, and may change the gap and this spectrum markedly.", "The onsets share the error of HSE06's gap. We have no test on such magnets, and in our tests on four magnetic dioxides of actinides HSE06 missed the measured gap by 0.3 eV on average.", "Coordinates of k are in the reciprocal axes of the conventional cell.", "The remaining notes are on the crystal's structure and ground state.", "A partly filled 5f shell has several states in r²SCAN, and a calculation can end in one that is up to 0.1 eV per atom above the lowest, with another gap and another ranking of the magnetic orders.", "r²SCAN puts the filled 5f levels of plutonium too high and the empty ones too low, so the real gap may be much wider than r²SCAN's, as it was by 1.5 to 2 eV in our tests of three dioxides.", "r²SCAN can choose the wrong magnetic order, or give one to a crystal that really has none."], "caution": "Some of these results are doubtful; see the notes after them.", "values": {"refractive_index_at_long_wavelengths": 1.73, "electronic_permittivity": 3.01, "refractive_index_at_589_nm": 1.76, "refractive_index_at_589_nm_by_polarisation": {"along b": 1.74, "at 22° from a": 1.75, "at 24° from c": 1.8}, "birefringence_at_long_wavelengths": 0.058, "birefringence_at_589_nm": 0.06, "abbe_number": 32, "onset_of_direct_absorption_at_1_per_μm_eV": 3.79, "onset_above_band_gap_eV": 0.82, "onset_of_direct_absorption_at_10_per_μm_eV": 4.76, "direct_absorption_at_589_nm_per_μm": 0, "efficiency_of_an_ideal_solar_cell_0.5_μm_thick_by_direct_absorption_percent": 1.2}, "structure": {"cell": {"a": 8.007, "b": 5.335, "c": 7.983, "beta": 91.79}, "sites": [["Sr", "2a", 0, 0, 0], ["Pu", "2c", 0, 0, 0.5], ["P", "4i", 0.3825, 0, 0.7389], ["O", "4i", 0.2673, 0, 0.5789], ["O", "4i", 0.2995, 0, 0.9051], ["O", "8j", 0.0076, 0.2612, 0.2758]], "relaxed_in": "r²SCAN", "starting_structure": "a calculated one from the Open Quantum Materials Database"}, "ground_state": {"method": "r²SCAN", "program": "dft", "energy_above_hull_meV_per_atom": 10, "magnetic_order": "ferromagnetic", "kind_of_order_is_decided_in_this_method": false}, "notes_on_the_results": {"notes": ["Every transition is moved up by 1.75 eV, which makes the least direct gap 3.06 eV, as in HSE06. The band gap in HSE06 is 2.97 eV, and without phonons nothing is absorbed between the two.", "The transition across r²SCAN's least direct gap, at the zone-boundary point k = (0.5, 0.5, 0), is forbidden or nearly so: its Kane energy 2|p|²/m is under 0.01 eV. No transition at that point up to 3.0 eV higher has a mean Kane energy of 1 eV.", "Direct absorption that is under 1 per μm, but can still matter in a thick piece, begins at the least direct gap of 3.06 eV.", "Some polarisation reaches 1 per μm at 3.38 eV, but from 3.48 to 3.76 eV none does, and only at 3.90 eV do they all. The first polarisation lies at 26° from a and the last at 16° from c, 82° apart. In between, the strongest absorption falls back to 0.12 per μm, at 3.60 eV.", "Up to 10 eV, the mean ε₂, smoothed by 0.1 eV, has peaks of 0.37 at 4.1 eV, 1.3 at 4.9 eV, 1.4 at 6.0 eV and 1.6 at 8.3 eV.", "Sunlight (AM1.5G) offers 2.0 mA/cm² above the band gap of 2.97 eV, of which a film 500 nm thick on a mirror, with no reflection at its front, absorbs 0.5 by direct transitions. With only the radiative loss of a perfect absorber with that gap, a film's efficiency would be 1.2%. That is as uncertain as the absorption near the edge.", "The shift exceeds the gap that it corrects, so the strength of the absorption near the edge is uncertain. Where that absorption is strong, the index is uncertain too, even at long wavelengths. In a magnet one shift for all transitions is crude, and those within an ion's own shell, which colour many such crystals, are missing. With Pu, spin–orbit coupling could lower the edge by anything from almost nothing to about 1.2 eV, and no value from this spectrum is corrected for that. If p, d or f levels of Pu form a band edge, spin–orbit coupling mixes them, which can brighten a weak or forbidden transition, though not one that parity forbids, and can shrink the spread between polarisations. r²SCAN misplaces the f levels of Pu, so the transitions from or to them are unreliable.", "A weaker band lies below the main absorption, and the onset at 1 per μm may be either's.", "The remaining notes are on the crystal's structure and ground state.", "The ground state's moments on plutonium are the spins alone, without the orbital moments that spin–orbit coupling brings. The real moments on plutonium, and their order, may be quite different, or they may vanish.", "The magnetic order is undecided, since the lowest states are too close to rank with confidence."]}, "run_times": {"this_property": ["HSE06 single point with band energies (12 atoms, 48 k-points, bands at 4 k-points, spin-polarised): 4.7 min on 16 vCPUs (Intel Xeon).", "PBEsol+U single point, 2 runs (12 atoms, 18 k-points, spin-polarised): 10 to 20 s each on 4 vCPUs (Intel Xeon).", "PBEsol+U search for the lowest filling of the orbitals (12 atoms, 18 k-points, spin-polarised, light settings): 29 s on 4 vCPUs (Intel Xeon).", "HSE06 single point with band energies, with its SCF unconverged, 2 runs (12 atoms, 48 k-points, bands at 4 k-points, spin-polarised): 85 s to 2.2 min each on 16 vCPUs (Intel Xeon).", "r²SCAN single point with independent-particle optics, 2 runs (12 atoms, 256 k-points, spin-polarised): 69 s (1 k-point for the optics, 34 empty bands) and 4.0 min (54 empty bands, k·p interpolation between the k-points) on 16 vCPUs (Intel Xeon).", "Together these used 3.7 vCPU-hours."]}}